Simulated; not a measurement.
{"formula": "Ba3CoRu2O9", "space_group": "P-3m1", "property": "refractive index and optical absorption", "method": {"name": "r²SCAN+U by independent particles, moved to HSE06's gap, without excitons, local fields, phonons or spin–orbit coupling", "program": "dft", "known_error": "We have no test on magnets, and in our tests on 54 other crystals with direct gaps over 1.2 eV, it missed the refractive index measured below the gap by 3% on average."}, "notes": ["In a magnet one shift for all transitions is crude, and those within an ion's own shell, which colour many such crystals, are missing. Its magnetic order, with its orbitals, has less symmetry than the given structure, and so adds to any difference between polarisations. Domains, or warmth, would average that part out.", "The onsets share the error of HSE06's gap. In our tests on 44 magnetic insulators of 3d metals, HSE06 missed the measured gap, mostly an edge of absorption, by 0.7 eV on average, and was usually too wide.", "The remaining notes are on the crystal's structure and ground state.", "r²SCAN+U can choose the wrong magnetic order, or give one to a crystal that really has none."], "caution": "Some of these results are doubtful; see the notes after them.", "structure": {"cell": {"a": 5.693, "c": 6.98}, "sites": [["Ba", "1a", 0, 0, 0], ["Ba", "2d", "1/3", "2/3", 0.3363], ["Co", "1b", 0, 0, 0.5], ["Ru", "2d", "1/3", "2/3", 0.8309], ["O", "3e", 0.5, 0, 0], ["O", "6i", 0.1731, 0.8269, 0.6756]], "relaxed_in": "r²SCAN+U (U = 2.3 eV on Co)", "starting_structure": "a calculated one from the Alexandria database"}, "values": {"refractive_index_at_long_wavelengths": 2.65, "electronic_permittivity": 7.02, "refractive_index_at_589_nm": 3.14, "refractive_index_at_589_nm_by_polarisation": {"across c": 3.12, "along c": 3.17}, "birefringence_at_long_wavelengths": 0.012, "birefringence_at_589_nm": 0.059, "abbe_number": null, "onset_of_direct_absorption_at_1_per_μm_eV": 2.28, "onset_above_band_gap_eV": 0.24, "onset_of_direct_absorption_at_10_per_μm_eV": 2.44, "direct_absorption_at_589_nm_per_μm": 0, "efficiency_of_an_ideal_solar_cell_0.5_μm_thick_by_direct_absorption_percent": 16.0}, "ground_state": {"method": "r²SCAN+U", "program": "dft", "energy_above_hull_meV_per_atom": 10, "magnetic_order": "antiferromagnetic"}, "notes_on_the_results": {"notes": ["Every transition is moved up by 0.96 eV, which makes the least direct gap 2.11 eV, as in HSE06. The band gap in HSE06 is 2.03 eV, and without phonons nothing is absorbed between the two.", "The transition across r²SCAN+U's least direct gap is forbidden or nearly so: its Kane energy 2|p|²/m is under 0.01 eV. The first transition at that point whose mean Kane energy is 1 eV or more lies 3.02 eV higher.", "The polarisations' onsets lie close together: their spread, from where one reaches 1 per μm to where all do, is 0.06 eV.", "Up to 9 eV, the mean ε₂, smoothed by 0.1 eV, has peaks of 10 at 2.8 eV, 7.4 at 4.0 eV, 6.9 at 5.0 eV and 4.2 at 7.5 eV.", "The mean index rises by 0.7006 from 656 to 486 nm, for an Abbe number of 3.1, which doesn't count, since the crystal absorbs at or near those wavelengths.", "Sunlight (AM1.5G) offers 13.9 mA/cm² above the band gap of 2.03 eV, of which a film 500 nm thick on a mirror, with no reflection at its front, absorbs 10.1 by direct transitions. With only the radiative loss of a perfect absorber with that gap, a film's efficiency would be 16.0%.", "The order of its spins splits polarisations that the given structure makes alike, so the spread of the onsets is unsure, and the birefringence may owe something to that order.", "HSE06 can hold up moments and open a false gap in a compound of a 4d or 5d metal that is really a metal, as many ruthenates and molybdates are.", "The remaining notes are on the crystal's structure and ground state.", "The crystal lies 10 meV per atom above another structure of this formula, one from the Materials Project in space group P6_3/mmc.", "The crystal has moments on Ru, which has no U, and in our tests on such compounds the gap in r²SCAN+U was typically a third of HSE06's.", "The ground state leaves out spin–orbit coupling, which is strong on Ru, and can change or remove the moments, and with them the order and any gap."]}, "run_times": {"this_property": ["HSE06 single point with band energies (30 atoms, 30 k-points, bands at 5 k-points, spin-polarised): 5.7 min on 16 vCPUs (Intel Xeon).", "r²SCAN+U single point with independent-particle optics (30 atoms, 120 k-points, 60-point k-mesh for the optics, 279 bands, k·p interpolation between the k-points, spin-polarised): 2.0 min on 16 vCPUs (Intel Xeon).", "r²SCAN+U single point with independent-particle optics (30 atoms, 120 k-points, 1 k-point for the optics, 98 empty bands, spin-polarised): 70 s on 16 vCPUs (Intel Xeon).", "Together these used 2.4 vCPU-hours."]}}